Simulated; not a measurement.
{"formula": "Ba3ZnRu2O9", "space_group": "P6_3/mmc", "property": "surface energy and band edges", "of": {"face": "(1 0 -1 1)", "terminations": ["BaO, with Zn at 0.35 Å beneath it as cut", "Ba2O6, with Ru at 0.29 Å beneath it as cut"]}, "method": {"name": "r²SCAN on a slab, with HSE06 for the band edges that are marked so", "program": "dft"}, "notes": ["The cut breaks 25.3 Ba–O (2.89 to 2.95 Å), 4.6 Zn–O (2.09 Å) and 1.2 Ru–O (1.90 Å) bonds per nm², for the two new faces together.", "The slab's two sides differ, so its energy and stress are their means, and any pair of numbers is in the order of the terminations.", "The slab is bare and stoichiometric. A learned potential (PET-OMat) chose its cut and starting positions, from which r²SCAN relaxed it, with its middle held.", "The remaining notes are on the crystal's structure and ground state.", "r²SCAN can choose the wrong magnetic order, or give one to a crystal that really has none."], "caution": "Some of these results are doubtful; see the notes after them.", "structure": {"cell": {"a": 5.779, "c": 14.187}, "sites": [["Ba", "2b", 0, 0, 0.25], ["Ba", "4f", "1/3", "2/3", 0.0898], ["Zn", "2a", 0, 0, 0], ["Ru", "4f", "1/3", "2/3", 0.654], ["O", "6h", 0.5164, 0.0328, 0.25], ["O", "12k", 0.1716, 0.3432, 0.5838]], "relaxed_in": "r²SCAN", "starting_structure": "a calculated one from the Materials Project", "slab": {"atoms": 150, "thickness_A": 23.6, "surface_cell": {"a": 5.78, "b": 15.32, "gamma": 79.1}}}, "values": {"mean_surface_energy_J_per_m2": null, "ionisation_energy_eV": null, "electron_affinity_eV": null}, "ground_state": {"method": "r²SCAN", "program": "dft", "energy_above_hull_meV_per_atom": 0, "magnetic_order": "antiferromagnetic"}, "notes_on_the_results": {"notes": ["The slab, or the cell that it's set against, may not have kept the crystal's state of spins and orbitals, since the slab has under a quarter of that cell's gap. So its figures are unreliable, and none is given as a value.", "The remaining notes are on the crystal's structure and ground state.", "Without a U, the gap in r²SCAN of a compound with moments on an open d shell can be several times too narrow.", "The ground state leaves out spin–orbit coupling, which is strong on Ru, and can change or remove the moments, and with them the order and any gap."], "on_the_method": {"known_error": "None applies, since it gives no value."}}, "run_times": {"this_property": ["The learned potential PET-OMat, first guess at the structure, which DFT may not use (30 atoms): 14 s on 4 vCPUs (AMD EPYC).", "The learned potential PET-OMat, screening and relaxations of candidate slabs, 4 runs: from 64 s (at most 96 atoms, 1 face) to 11 min (at most 200 atoms, 9 faces) on 16 vCPUs, summing to 18 min.", "r²SCAN relaxation in a fixed cell, 6 runs (spin-polarised, cell with vacuum): from 68 s (60 atoms, 6 k-points, 7 steps) to 13 min (90 atoms, 21 k-points, 7 steps) on 16 vCPUs, summing to 39 min.", "r²SCAN relaxation in a fixed cell (150 atoms, 21 k-points, spin-polarised, cell with vacuum, 7 steps): 26 min on 32 vCPUs (Intel Xeon).", "r²SCAN single point, 16 runs (spin-polarised): from 36 s (60 atoms, 6 k-points, cell with vacuum) to 13 min (90 atoms, 40 k-points, cell with vacuum) on 16 vCPUs, summing to 62 min.", "r²SCAN single point, 2 runs (30 atoms, spin-polarised): 42 s (32 k-points) and 2.5 min (48 k-points) on 4 vCPUs (Intel Xeon).", "r²SCAN single point, 3 runs (150 atoms, 40 k-points, spin-polarised, cell with vacuum): 18 to 37 min each on 32 vCPUs (Intel Xeon), summing to 86 min.", "r²SCAN single point with band energies, 2 runs (120 atoms, bands at 18 k-points, spin-polarised, cell with vacuum): 5.9 min (15 k-points) and 11 min (10 k-points) on 16 vCPUs.", "r²SCAN single point with band energies (30 atoms, 32 k-points, bands at 1 k-point, spin-polarised): 52 s on 4 vCPUs (Intel Xeon).", "HSE06 single point (30 atoms, 32 k-points, spin-polarised): 57 s on 16 vCPUs (AMD EPYC).", "HSE06 single point, 2 runs (6 k-points, spin-polarised, cell with vacuum): 5.2 min (60 atoms) and 21 min (90 atoms) on 16 vCPUs (Intel Xeon).", "HSE06 single point (90 atoms, 8 k-points, spin-polarised, cell with vacuum): 14 min on 32 vCPUs (AMD EPYC).", "Together these used 111 vCPU-hours.", "These runs were for 5 cuts of its faces together."]}}